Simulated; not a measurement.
{"formula": "La3BiS6", "space_group": "Cmc2_1", "property": "orbital make-up of the electronic states", "method": {"name": "r²SCAN+rVV10, with Löwdin's projections of the states", "program": "our DFT code", "known_error": "In our tests on 61 crystals, our DFT code and VASP agreed within 0.05 eV on a centre and 1 point on a share nine times in ten, but another choice of orbitals often changes a share by 10 to 60% of itself, and typically moves a centre by 0.1 eV, or by 0.3 for an early metal's d and 0.7 for a metal's p."}, "notes": ["Our DFT code projects the states on free atoms' orbitals, made orthogonal by Löwdin's method, and our own script averages over energy, so counts and shares are approximate.", "A shell's centre is the mean energy of the middle 80% of its filled states, over all its element's atoms, and its marks are the means around their 10% and 90% points. Its count includes its share of the bonds, so a formally empty shell has one too.", "Energies are from the valence-band top, and states are counted down to −12 eV, or −17 for La 5d, Bi 6s, Bi 6p and S 3p. A shell may have gaps between its marks, so its centre is a mean and needn't be a level. Weight in a distant band can pull a mark far out, and the centre too.", "The shares of the highest filled and the lowest empty state are means over any states that are degenerate with them. Those within 0.3 eV can differ, since a flatter band nearby can outweigh that state.", "The rest of the states lies in shells that aren't named, such as most elements' outer s, or in no orbital, as between the atoms. Most metals' empty p shells aren't projected on, so their neighbours' counts and shares take in part of that weight.", "The d shell of La is wide enough to take in part of the neighbours' states, so its weight in the filled states can be too high.", "The f shell of La is empty in the free atom, so its count is mixed in from other states, and its weight in the filled states depends much on the projection.", "r²SCAN puts the empty f levels of La too low, so their share of the lowest empty states can be too high.", "These states are calculated without spin–orbit coupling, which would split Bi 6p.", "The remaining notes are on the crystal's structure and ground state.", "Without spin–orbit coupling, the gap in r²SCAN+rVV10 of a compound of Pb, Bi or Po can be far wider than the real one, as it is in PbTe and Bi₂Te₃.", "With spin–orbit coupling a gap in r²SCAN+rVV10 is usually too narrow, so it needn't be nearer the real one than the gap without."], "structure": {"cell": {"a": 11.086, "b": 13.918, "c": 7.073}, "sites": [["La", "4a", 0, 0.0988, 0], ["La", "8b", 0.1869, 0.3978, 0.0855], ["Bi", "4a", 0, 0.3251, 0.6048], ["S", "4a", 0, 0.2694, 0.2336], ["S", "4a", 0, 0.4898, 0.8444], ["S", "8b", 0.1662, 0.2376, 0.798], ["S", "8b", 0.164, 0.0259, 0.2904]], "relaxed_in": "r²SCAN+rVV10", "starting_structure": "a guess, made by putting other elements into a known structure and scaling its cell"}, "values": {"filled_shells": {"La 5d": {"electrons_per_atom": 1.7, "centre_eV": null, "lower_mark_eV": null, "upper_mark_eV": -0.9}, "La 4f": {"electrons_per_atom": 0.2, "centre_eV": -1.17, "lower_mark_eV": -4.5, "upper_mark_eV": -0.3}, "Bi 6s": {"electrons_per_atom": 1.9, "centre_eV": -9.93, "lower_mark_eV": -13.0, "upper_mark_eV": -2.7}, "Bi 6p": {"electrons_per_atom": 2.2, "centre_eV": null, "lower_mark_eV": null, "upper_mark_eV": -1.7}, "S 3p": {"electrons_per_atom": 4.7, "centre_eV": -1.72, "lower_mark_eV": -3.5, "upper_mark_eV": -0.5}}, "shares_within_0.3_eV_of_the_valence_band_top_percent": {"S 3p": 81, "Bi 6s": 7, "La 5d": 5, "La 4f": 3, "Bi 6p": 1, "the rest": 3}, "shares_within_0.3_eV_of_the_conduction_band_bottom_percent": {"Bi 6p": 35, "La 5d": 29, "S 3p": 20, "La 4f": 6, "the rest": 9}, "shares_of_the_highest_filled_state_percent": {"S 3p": 78, "Bi 6s": 11, "La 5d": 5, "La 4f": 3, "Bi 6p": 1, "the rest": 2}, "shares_of_the_lowest_empty_state_percent": {"Bi 6p": 34, "La 5d": 31, "S 3p": 21, "La 4f": 5, "the rest": 9}}, "ground_state": {"method": "r²SCAN+rVV10", "program": "our DFT code", "energy_above_hull_meV_per_atom": 52, "magnetic_order": "none"}, "notes_on_the_results": {"notes": ["Part of La 5d lies far down, among the s bands, which pull its lower mark down to −11.4 eV, and can pull its centre too, which comes out at −3.11 eV, so neither is given as a value.", "Part of Bi 6p lies far down, among the s bands, which pull its lower mark down to −11.4 eV, and can pull its centre too, which comes out at −4.02 eV, so neither is given as a value."]}, "run_times": {"this_property": ["Our DFT code, r²SCAN+rVV10 single point with density of states (20 atoms, 36 k-points, 392-point k-mesh for the density of states): 84 s on 16 vCPUs (AMD EPYC)."]}}